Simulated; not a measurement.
{"formula": "TiAg", "space_group": "P4/nmm", "property": "relaxed structure and ground state", "method": {"name": "revPBE+D3", "program": "dft", "in_general": "The crystal is relaxed with density functional theory in a plane-wave PAW code, using revPBE+D3, with spin. That is revPBE, a GGA functional, with the D3(BJ) correction for dispersion forces. DFT starts from a learned potential's guess (PET-MAD or PET-OMat) where that lies near the starting structure, and from the starting structure too where the guess goes far. A few collinear magnetic orders are tried wherever a moment survives, and the relaxation keeps the starting symmetry unless such an order lowers it. All this is at 0 K, for perfectly ordered crystals, without zero-point energy, spin–orbit coupling or a Hubbard U."}, "values": {"volume_Å3_per_atom": 16.21, "density_g_per_cm3": 7.98, "formation_energy_eV_per_atom": -0.065, "band_gap_eV": 0.0, "magnetic_order": "none"}, "structure": {"origin_choice": 2, "cell": {"a": 2.846, "c": 8.001}, "sites": [["Ti", "2c", 0.25, 0.25, 0.1165], ["Ag", "2c", 0.25, 0.25, 0.6279]], "relaxed_in": "revPBE+D3", "starting_structure": "a calculated one from the Materials Project", "before_relaxation": {"space_group": "P4/nmm", "origin_choice": 2, "cell": {"a": 2.904, "c": 8.133}, "sites": [["Ti", "2c", 0.25, 0.25, 0.1165], ["Ag", "2c", 0.25, 0.25, 0.6267]]}}, "notes_on_the_results": {"notes": ["Relaxed TiAg: space group P4/nmm, 4 atoms in the primitive cell, 16.21 Å³ per atom, 7.98 g/cm³", "Neighbours: Ti has 8 Ti (4 at 2.74 and 4 at 2.85 Å) and 4 Ag at 2.87 Å [cuboctahedron]. Ag has 8 Ag (4 at 2.85 and 4 at 2.87 Å) and 4 Ti at 2.87 Å [cuboctahedron].", "Formation energy: −0.065 eV per atom, from ω-Ti (space group P6/mmm; revPBE+D3 puts this form 19 meV per atom lower than hcp Ti) and fcc Ag (space group Fm-3m).", "Magnetism: no moments. No lower state came from starting with parallel spins.", "Band gap (revPBE+D3): none, so it is a metal. The density of states at the Fermi level, averaged over about 0.1 eV, is 0.39 per eV per atom."]}, "run_times": {"this_calculation": ["revPBE+D3 single point, 4 runs (4 atoms): from 4 s (128 k-points, spin-polarised) to 6 s (432 k-points, spin-polarised, light settings) on 4 vCPUs (AMD EPYC), summing to 20 s.", "revPBE+D3 relaxation, 2 runs (4 atoms): 11 s (588 k-points, 7 steps) and 27 s (3,240 k-points, 6 steps) on 4 vCPUs (AMD EPYC).", "revPBE+D3 single point with band energies (4 atoms, 726 k-points, bands at 288 k-points): 9 s on 4 vCPUs (AMD EPYC).", "s-dftd3, D3 dispersion energies at several volumes (4 atoms): 1 s on 4 vCPUs (AMD EPYC).", "Together these used 4.5 vCPU-minutes."]}}